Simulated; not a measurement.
{"formula": "Co4PdSe8", "space_group": "F-43m", "property": "orbital make-up of the electronic states", "method": {"name": "r²SCAN, with Löwdin's projections of the states", "program": "our DFT code", "known_error": "In our tests on 61 crystals, our DFT code and VASP agreed within 0.05 eV on a centre and 1 point on a share nine times in ten, but another choice of orbitals often changes a share by 10 to 60% of itself, and typically moves a centre by 0.1 eV, or by 0.3 for an early metal's d and 0.7 for a metal's p."}, "notes": ["Our DFT code projects the states on free atoms' orbitals, made orthogonal by Löwdin's method, and our own script averages over energy, so counts and shares are approximate.", "A shell's centre is the mean energy of the middle 80% of its filled states, over all its element's atoms, and its marks are the means around their 10% and 90% points. Its count includes its share of the bonds, so a formally empty shell has one too.", "Energies are from the Fermi level, and states are counted down to −12 eV, or −17 for Se 4p. A shell may have gaps between its marks, so its centre is a mean and needn't be a level. Weight in a distant band can pull a mark far out, and the centre too.", "Densities of states are of both spins, and are converged to about 5%, except beside narrow peaks and in dips. Those at the Fermi level are averaged over about 0.1 eV, so beside a steep edge they take in its tail.", "The rest of the states lies in shells that aren't named, such as most elements' outer s, or in no orbital, as between the atoms. Most metals' empty p shells aren't projected on, so their neighbours' counts and shares take in part of that weight.", "These states are calculated without spin–orbit coupling, which would split Se 4p."], "values": {"filled_shells": {"Co 3d": {"electrons_per_atom": 7.7, "centre_eV": -1.74, "lower_mark_eV": -4.0, "upper_mark_eV": -0.7}, "Pd 4d": {"electrons_per_atom": 9.0, "centre_eV": -3.15, "lower_mark_eV": -5.2, "upper_mark_eV": -1.3}, "Se 4p": {"electrons_per_atom": 4.3, "centre_eV": -3.65, "lower_mark_eV": -5.9, "upper_mark_eV": -1.0}}, "states_at_the_fermi_level_per_eV_per_atom": 0.39, "mean_states_per_eV_per_atom_in_ranges_from_the_fermi_level": {"−1.5 to 0 eV": 1.25, "−0.3 to 0 eV": 0.4, "0 to 0.3 eV": 0.58, "0 to 1.5 eV": 0.4}, "shares_at_the_fermi_level_percent": {"Se 4p": 53, "Co 3d": 32, "Pd 4d": 11, "the rest": 4}, "states_at_the_fermi_level_per_eV_per_atom_of_its_element": {"Co 3d": 0.41, "Pd 4d": 0.56, "Se 4p": 0.33}}, "structure": {"cell": {"a": 9.973}, "sites": [["Co", "16e", 0.3785, 0.3785, 0.3785], ["Pd", "4a", 0, 0, 0], ["Se", "16e", 0.1394, 0.1394, 0.1394], ["Se", "16e", 0.6132, 0.6132, 0.6132]], "relaxed_in": "r²SCAN", "starting_structure": "a calculated one from the Alexandria database"}, "ground_state": {"method": "r²SCAN", "program": "our DFT code", "energy_above_hull_meV_per_atom": 32, "magnetic_order": "none"}, "notes_on_the_results": {"notes": ["Within 1.5 eV of the Fermi level the density of states, per eV and atom and averaged over about 0.1 eV, is highest (2.71) at −1.15 eV. It stays above half of that from −1.43 to −0.88 eV. Within 1.5 eV of the Fermi level it is lowest (0.088) at +0.85 eV."]}, "run_times": {"this_property": ["Our DFT code, r²SCAN single point with density of states (13 atoms, 6×6×6 k-mesh, 12×12×12 k-mesh for the density of states): 29 s on 16 vCPUs (AMD EPYC)."]}}